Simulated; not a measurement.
{"formula": "CoTi3Sn2(PO4)6", "space_group": "P1", "property": "magnetic ground state among collinear orders", "method": {"name": "r²SCAN+U (U = 2.3 eV on Co and 1.4 eV on Ti)", "program": "dft", "known_error": "On oxides and halides with a U in our tests, it told rightly whether a magnet has a net moment or is an antiferromagnet in 158 of 184, missed measured ordered moments by 0.3 μB on average, and gave an order to 10 of 11 that really have none. Its competing phases and elements may have used any of our builds. Put on one zero, their energies agreed within 0.13 meV per atom in nine of ten, but about one magnetic run in fifty ended in another state."}, "notes": ["The moments are spins alone, and a site's is that within a sphere whose radius is about 0.4 of its atom's shortest bond.", "The values with spin–orbit coupling rest on a further run, with no atom moved and the spins started along c. All the others leave it out.", "In our tests on oxides, the gap in r²SCAN with a U missed measured ones by 0.5 eV on average, and was about as often too wide as too narrow.", "With a U, an order of the d orbitals can distort a crystal far more than it really does."], "caution": "Some of these results are doubtful; see the notes after them.", "values": {"magnetic_order": "ferromagnetic", "kind_of_order_is_decided_in_this_method": false, "net_moment_μB_per_formula_unit": 3.0, "magnetisation_T": 0.075, "site_moments_μB": {"Co": 2.61}, "with_spin_orbit": {"sizes_of_spin_moments_μB": {"Co": 2.61}, "net_spin_moment_μB_per_formula_unit": 3.0}, "without_it_on_the_same_k_points": {"sizes_of_spin_moments_μB": {"Co": 2.61}, "net_spin_moment_μB_per_formula_unit": 3.0}}, "structure": {"cell": {"a": 8.331, "b": 8.35, "c": 9.147, "alpha": 90.12, "beta": 117.02, "gamma": 119.92}, "sites": [["Co", "1a", 0, 0, 0], ["Ti", "1a", 0.3698, 0.1873, 0.5601], ["Ti", "1a", 0.3878, 0.6968, 0.0866], ["Ti", "1a", 0.9749, 0.4896, 0.4669], ["Sn", "1a", 0.6467, 0.3259, 0.9766], ["Sn", "1a", 0.7324, 0.87, 0.6053], ["P", "1a", 0.1746, 0.7998, 0.2734], ["P", "1a", 0.1873, 0.8794, 0.7771], ["P", "1a", 0.4623, 0.5872, 0.778], ["P", "1a", 0.4705, 0.381, 0.2724], ["P", "1a", 0.8912, 0.0955, 0.2726], ["P", "1a", 0.8964, 0.3138, 0.7783], ["O", "1a", 0.008, 0.868, 0.7981], ["O", "1a", 0.0713, 0.49, 0.9358], ["O", "1a", 0.0808, 0.6154, 0.325], ["O", "1a", 0.0813, 0.7326, 0.6107], ["O", "1a", 0.0841, 0.1131, 0.44], ["O", "1a", 0.2559, 0.5283, 0.6113], ["O", "1a", 0.3215, 0.0827, 0.7585], ["O", "1a", 0.3228, 0.1963, 0.1279], ["O", "1a", 0.3231, 0.975, 0.4404], ["O", "1a", 0.3304, 0.8066, 0.2239], ["O", "1a", 0.3451, 0.8608, 0.9344], ["O", "1a", 0.4175, 0.532, 0.2257], ["O", "1a", 0.4417, 0.5855, 0.9348], ["O", "1a", 0.4587, 0.35, 0.4376], ["O", "1a", 0.5119, 0.4337, 0.7585], ["O", "1a", 0.6518, 0.7867, 0.8002], ["O", "1a", 0.6733, 0.2439, 0.7587], ["O", "1a", 0.6916, 0.8917, 0.223], ["O", "1a", 0.7073, 0.47, 0.3258], ["O", "1a", 0.8536, 0.2423, 0.325], ["O", "1a", 0.8778, 0.3552, 0.6121], ["O", "1a", 0.9291, 0.1466, 0.7991], ["O", "1a", 0.9392, 0.1348, 0.1322], ["O", "1a", 0.994, 0.8068, 0.1322]], "relaxed_in": "r²SCAN+U (U = 2.3 eV on Co and 1.4 eV on Ti)", "starting_structure": "a calculated one from the Materials Project"}, "ground_state": {"method": "r²SCAN+U", "program": "dft", "energy_above_hull_meV_per_atom": 5}, "notes_on_the_results": {"notes": ["The crystal's structure is within 0.1 Å of space group R3.", "The crystal's relaxation began in space group R3 with 36 atoms in the primitive cell, and didn't keep that symmetry.", "The magnetic order is undecided, since the lowest states are too close to rank with confidence. One of them has opposed spins and no net moment, and the values are for another. The spins lie 8.3 Å or more apart and hardly couple, so they would be paramagnetic at all but the lowest temperatures.", "This is the lowest state found from nine collinear starts. With the full k-points, and relaxed only where that promised a gain, the best other state, in which the share of Co–Co pairs that are opposed is all at 8.33 Å, none at 8.35 Å and all at 9.15 Å, lies within 0.1 meV per Co of it.", "The electrons with a U may settle in several states, and this is the lowest that a search found in this cell. The orbitals with a U have less symmetry than the starting structure, and the atoms were free to follow. A run that starts from free atoms' orbitals, with high parallel spins, ends instead in a metal. That lies 26 meV per atom above the lowest state that a search of the orbitals finds, with both on a starting guess that a learned potential had relaxed and DFT hadn't."]}}